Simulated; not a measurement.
{"formula": "Mn5Si3", "space_group": "P6_3/mcm", "property": "a calculation that gave no result", "of": "relaxed structure and ground state", "method": {"name": "MS2", "program": "VASP 6.6.1", "in_general": "The crystal is relaxed with density functional theory in VASP, a plane-wave PAW code, using MS2, a meta-GGA functional, with spin. DFT starts from a learned potential's guess (PET-MAD or PET-OMat) where that lies near the starting structure, and from the starting structure too where the guess goes far. A few collinear magnetic orders are tried wherever a moment survives, and the relaxation keeps the starting symmetry unless such an order lowers it. All this is at 0 K, for perfectly ordered crystals, without zero-point energy, spin–orbit coupling, a Hubbard U or long-range dispersion forces. VASP gives the energies, forces and stresses, and our own optimiser moves the atoms and the cell, with the stress corrected for the finite cutoff. In our tests, runs on one structure settled in states up to 0.17 eV per atom apart, and volumes were up to 8% too small."}, "notes": ["Its times may leave out other runs that it had begun."], "structure": {"relaxed_in": null, "starting_structure": "a measured one from the Crystallography Open Database", "before_relaxation": {"space_group": "P6_3/mcm", "cell": {"a": 6.91, "c": 4.814}, "sites": [["Mn", "4d", "1/3", "2/3", 0], ["Mn", "6g", 0.2358, 0, 0.25], ["Si", "6g", 0.5992, 0, 0.25]]}}, "notes_on_the_results": {"notes": ["It was stopped before it finished."]}, "run_times": {"this_calculation": ["VASP, MS2 single point, 8 runs (16 atoms, light settings): from 9.8 min (36 k-points, spin-polarised) to 23 min (175 k-points, spin-polarised) on 4 vCPUs, summing to 2.2 h.", "VASP, MS2 single point, 15 runs (spin-polarised): from 7.3 min (16 atoms, 175 k-points, light settings) to 4.2 h (32 atoms, 100 k-points, light settings) on 16 vCPUs, summing to 15 h.", "The learned potential PET-OMat, finite-difference Hessian to precondition DFT's relaxation, 5 runs: from 9 s (16 atoms) to 11 s (32 atoms) on 4 vCPUs (AMD EPYC), summing to 52 s.", "VASP, MS2 relaxation, 3 runs (16 atoms, spin-polarised): from 33 min (96 k-points, 6 steps) to 37 min (175 k-points, 6 steps) on 16 vCPUs (AMD EPYC), summing to 1.7 h.", "VASP, MS2 relaxation (32 atoms, 100 k-points, spin-polarised, 7 steps): 1.8 h on 32 vCPUs (AMD EPYC).", "VASP, MS2 single point, unfinished, 3 runs (spin-polarised): from 6.0 h (32 atoms, 144 k-points, light settings) to 6.0 h (16 atoms, 324 k-points) on 16 vCPUs (AMD EPYC), summing to 18 h.", "VASP, MS2 relaxation, unfinished (16 atoms, 175 k-points, spin-polarised): 6.0 h on 16 vCPUs (AMD EPYC).", "Together these used 724 vCPU-hours."]}}